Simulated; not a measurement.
{"formula": "La8Sn2Ge", "space_group": "C2/m", "property": "relaxed structure and formation energy", "method": {"name": "r²SCAN", "program": "dft", "known_error": "On alloys and other crystals with few anions or none in our tests, it missed measured formation enthalpies by 0.05 eV per atom and volumes by 1.5% on average. Its competing phases and elements may have used any of our builds. Put on one zero, their energies agreed within 0.13 meV per atom in nine of ten, but about one magnetic run in fifty ended in another state."}, "notes": ["A learned potential took the relaxation's first steps, and DFT finished it. No distortion of lower symmetry was looked for, except any that an order of spins or orbitals brings, so the crystal may be unstable against one.", "The values with spin–orbit coupling rest on a further run, with no atom moved and the spins started along c. All the others leave it out.", "The hull is built from a list of measured and predicted phases of these elements, in the same method. Most of those were relaxed by a learned potential and then loosely by DFT, which in a few left the potential's cell as it was.", "The states at the Fermi level are averaged over about 0.1 eV.", "A label such as La1 counts that element's sites, in the structure's order.", "The formation energy is relative to double hcp La, grey Sn and diamond Ge.", "Our list of phases has no other structure of this formula, so none was compared.", "r²SCAN puts grey tin, the reference for Sn, about 0.1 eV per atom too far below white tin, the metal (against the real difference in Mehl et al., arXiv:2010.07168). So a metal's formation energy can be about 0.1 eV too high for each Sn atom, as our fit to measured intermetallics also finds, with a wide scatter. That changes its energy above the hull only where elemental Sn is a competing phase."], "caution": "Some of these results are doubtful; see the notes after them.", "values": {"formation_energy_eV_per_atom": -0.549, "energy_above_hull_meV_per_atom": 84, "cohesive_energy_eV_per_atom": 4.35, "band_gap_eV": 0.0, "states_at_fermi_level_per_eV_per_atom": 1.04, "unenhanced_sommerfeld_coefficient_mJ_per_K2_per_mol_of_atoms": 2.45, "density_g_per_cm3": 6.62, "volume_Å3_per_atom": 32.43, "magnetic_order": "ferromagnetic", "kind_of_order_is_decided_in_this_method": false, "net_moment_μB_per_formula_unit": 1.05, "formation_energy_with_spin_orbit_eV_per_atom": -0.55, "band_gap_with_spin_orbit_eV": 0.0, "states_at_fermi_level_with_spin_orbit_per_eV_per_atom": 1.04, "dimensions_of_bonding": 3, "is_polar": false, "nearest_neighbours_Å": {"La–Ge": 3.04, "La–Sn": 3.35}, "neighbours": {"La1": "1 Ge at 3.16 Å, 10 La at 3.33 to 4.17 Å and 2 Sn at 3.40 Å", "La2": "1 Ge at 3.04 Å, 3 Sn (2 at 3.35 and 1 at 3.45 Å) and 7 La at 3.47 to 3.99 Å", "La3": "4 Sn (1 at 3.44, 2 at 3.52 and 1 at 3.88 Å) and 9 La at 3.47 to 4.23 Å", "La4": "2 Ge at 3.15 Å, 9 La (3 at 3.25 to 3.33 and 6 at 3.80 to 4.23 Å) and 2 Sn at 3.43 and 4.02 Å", "Sn": "11 La at 3.35 to 4.02 Å", "Ge": "8 La (2 at 3.04, 4 at 3.15 and 2 at 3.16 Å)"}, "lowest_mixture_of_other_formulas": [{"formula": "La6Sn2Ge", "space_group": "P-62m", "share_of_atoms": 0.818, "formation_energy_eV_per_atom": -0.774, "structure_is_from": "Alexandria"}, {"formula": "La", "share_of_atoms": 0.182}], "energy_above_that_mixture_meV_per_atom": 84}, "structure": {"cell": {"a": 19.76, "b": 5.391, "c": 7.048, "beta": 108.12}, "sites": [["La", "4i", 0.0855, 0, 0.4608], ["La", "4i", 0.1534, 0, 0.9942], ["La", "4i", 0.2791, 0, 0.6935], ["La", "4i", 0.4998, 0, 0.2305], ["Sn", "4i", 0.3313, 0, 0.2718], ["Ge", "2a", 0, 0, 0]], "relaxed_in": "r²SCAN", "before_relaxation": {"source": "a calculated one from the Alexandria database", "space_group": "C2/m", "cell": {"a": 19.643, "b": 5.396, "c": 7.057, "beta": 107.83}, "sites": [["La", "4i", 0.0869, 0, 0.4623], ["La", "4i", 0.1532, 0, 0.9888], ["La", "4i", 0.2806, 0, 0.6932], ["La", "4i", 0.4988, 0, 0.2314], ["Sn", "4i", 0.3296, 0, 0.2703], ["Ge", "2a", 0, 0, 0]]}}, "notes_on_the_results": {"notes": ["The magnetic order is undecided, since the lowest states are too close to rank with confidence. DFT often gives a metal weak moments that the real one lacks, so this one's may not be real."]}, "run_times": {"relaxation_and_ground_state": ["The learned potential PET-MAD, first guess at the structure, which DFT may not use (11 atoms): 17 s on 4 vCPUs (AMD EPYC).", "r²SCAN single point, 2 runs (11 atoms): 32 s (144 k-points, light settings) and 1.8 min (36 k-points, spin-polarised) on 4 vCPUs (Intel Xeon).", "r²SCAN single point, 18 runs (spin-polarised): from 16 s (11 atoms, 160 k-points, light settings) to 2.1 min (11 atoms, 144 k-points, light settings) on 16 vCPUs, summing to 14 min.", "r²SCAN relaxation (11 atoms, 120 k-points, spin-polarised, 8 steps): 84 s on 16 vCPUs (AMD EPYC).", "r²SCAN single point with band energies (11 atoms, 280 k-points, bands at 183 k-points, spin-polarised): 81 s on 16 vCPUs (AMD EPYC).", "r²SCAN single point with density of states (11 atoms, 48 k-points, 384-point k-mesh for the density of states, spin-polarised): 24 s on 16 vCPUs (AMD EPYC).", "r²SCAN+SOC single point with density of states (11 atoms, 48 k-points, 384-point k-mesh for the density of states): 1.9 min on 16 vCPUs (AMD EPYC).", "Together these used 5.2 vCPU-hours."]}}